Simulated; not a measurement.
{"formula": "C18H48GeSi3Sn", "space_group": "R3", "property": "Mössbauer parameters", "of": {"nucleus": "119Sn"}, "method": {"name": "r²SCAN+rVV10", "program": "dft", "known_error": "In our tests its isomer shifts missed 27 measured ones by 0.12 mm/s on average, and its splittings were typically a quarter off, and too large for tin(II)."}, "notes": ["The parameters are for atoms at rest. Velocities are for the γ ray of 23.87 keV. The splitting has the sign of eQVzz, for the excited level's tabulated quadrupole moment Q of −132 mb (Stone, IAEA, INDC(NDS)-0833, 2021).", "The isomer shift is against CaSnO₃ or SnO₂, from the density at the nucleus by a straight line that is fitted to the measured shifts of 27 sites. How well it ranks similar crystals hasn't been tested.", "Spin–orbit coupling is left out, which can move the gradients at and beside Sn. In our tests it moved some heavy elements' by next to nothing, and Bi's in Bi₂Se₃ by over half.", "The remaining notes are on the crystal's structure and ground state.", "In a crystal of molecules, the gap in r²SCAN+rVV10 was typically 35 to 45% narrower than by G₀W₀ in our tests."], "structure": {"cell": {"a": 14.443, "c": 10.913}, "sites": [["Sn", "3a", 0, 0, -0.0003], ["Ge", "3a", 0, 0, 0.2386], ["Si", "9b", 0.0562, 0.8822, 0.3167], ["C", "9b", 0.0228, 0.1523, 0.9297], ["C", "9b", 0.0235, 0.8596, 0.4846], ["C", "9b", 0.0549, 0.1702, 0.795], ["C", "9b", 0.0583, 0.2629, 0.296], ["C", "9b", 0.0941, 0.6793, 0.9056], ["C", "9b", 0.1758, 0.4305, 0.6181], ["H", "9b", -0.0048, 0.1062, 0.7373], ["H", "9b", -0.0105, 0.4371, 0.9948], ["H", "9b", 0.01, 0.7535, 0.1425], ["H", "9b", 0.0098, 0.6947, 0.2845], ["H", "9b", 0.0404, 0.268, 0.1997], ["H", "9b", 0.0434, 0.8683, 0.7778], ["H", "9b", 0.0532, 0.9348, 0.5343], ["H", "9b", 0.0599, 0.8164, 0.5255], ["H", "9b", 0.0616, 0.2451, 0.7622], ["H", "9b", 0.0877, 0.2145, 0.9847], ["H", "9b", 0.0994, 0.4168, 0.0146], ["H", "9b", 0.0998, 0.3636, 0.5854], ["H", "9b", 0.1439, 0.7662, 0.9101], ["H", "9b", 0.1879, 0.125, 0.4995], ["H", "9b", 0.1838, 0.4168, 0.7149], ["H", "9b", 0.1865, 0.7602, 0.5691]], "relaxed_in": "r²SCAN+rVV10", "starting_structure": "a measured one from the Crystallography Open Database"}, "values": {"sites": {"Sn": {"isomer_shift_mm_per_s": 1.53, "quadrupole_splitting_mm_per_s": -0.47, "Vzz_1e21_V_per_m2": 5.69, "asymmetry": 0, "Vzz_axis": "along c"}}}, "ground_state": {"method": "r²SCAN+rVV10", "program": "dft", "energy_above_hull_meV_per_atom": 72, "magnetic_order": "none"}, "notes_on_the_results": {"notes": ["By Löwdin's projections, Sn's valence shell holds 1.16 s and 2.04 p electrons, of which the p orbital along the axis of Vzz holds 0.74 electrons, and the two across it 0.65 each on average. These counts move charge from anions to cations, so they compare only between sites with like neighbours, and to about 0.03 electron. In our tests an imbalance of under 0.2 electron followed the gradient poorly. In a few test crystals an s electron was worth about +3.6 mm/s of shift, and a p electron −0.4."]}, "run_times": {"this_property": ["r²SCAN+rVV10 single point with electric field gradients (71 atoms, 4×4×4 k-mesh): 28 s on 16 vCPUs (AMD EPYC).", "r²SCAN+rVV10 single point (71 atoms, 4×4×4 k-mesh): 28 s on 16 vCPUs (AMD EPYC).", "Together these used 15 vCPU-minutes."]}}